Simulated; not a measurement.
{"formula": "TiAuAl", "space_group": "P6_3/mmc", "property": "pair of antisites", "of": {"defect": "Al and Au on each other's sites", "charge": 0}, "method": {"name": "r²SCAN supercell, relaxed in a fixed cell", "program": "dft", "known_error": "It wasn't checked against measurement; in our tests larger cells changed it by up to 0.52 eV, and may change it by more where the two atoms aren't neighbours or leave their sites."}, "notes": ["Two nearby atoms of unlike elements, from among Al, Au and Ti, were exchanged in an antiferromagnetic supercell of 48 atoms that repeats every 9.6 Å, and all atoms were relaxed in the fixed cell.", "The values leave out spin–orbit coupling.", "The remaining notes are on the crystal's structure and ground state.", "r²SCAN can give a metal moments that are too large, or that the real one lacks, and can choose the wrong order."], "caution": "Some of these results are doubtful; see the notes after them.", "values": {"energy_to_exchange_two_nearby_atoms_eV": 0.74}, "structure": {"cell": {"a": 4.406, "c": 5.844}, "sites": [["Ti", "2a", 0, 0, 0], ["Au", "2c", "1/3", "2/3", 0.25], ["Al", "2d", "1/3", "2/3", 0.75]], "relaxed_in": "r²SCAN", "starting_structure": "a calculated one from the Materials Project"}, "ground_state": {"method": "r²SCAN", "program": "dft", "energy_above_hull_meV_per_atom": 0, "magnetic_order": "antiferromagnetic"}, "notes_on_the_results": {"notes": ["Those differ slightly, which adds to the error of any difference between the runs, and can by itself fail a check.", "The cheapest pair is Al–Au (2.92 Å), whose exchange takes 0.74 eV.", "The mean distance to the atoms that were nearest to each site goes from 2.54 to 2.68 Å with Au on Al's site (3 Au) and from 2.54 to 2.57 Å with Al on Au's site (3 Al).", "It has a net moment of 0.65 μB.", "A learned potential (PET-OMat) gave DFT its first guesses, and found no other low minimum by pushing the atoms around this pair, leaving aside any in which it goes back. Also relaxed: Al–Au (2.54 Å), 0.07 eV higher; Al–Ti (2.92 Å), 0.65 eV higher; Al–Ti (2.94 Å), 0.77 eV higher. Part of that comparison is only on the relaxation's coarser k-points. A further pair was relaxed only with that potential, which can't rule out Au–Ti (2.93 Å).", "The remaining notes are on the crystal's structure and ground state.", "A non-collinear magnetic order, of which none was calculated, is likely to be lower."]}, "run_times": {"this_property": ["The learned potential PET-OMat, relaxations of a supercell with an antisite pair (48 atoms, 5 defect positions): 32 s on 16 vCPUs (AMD EPYC).", "r²SCAN relaxation in a fixed cell, 5 runs (48 atoms, 3×3×3 k-mesh, spin-polarised): from 69 s (4 steps) to 3.4 min (6 steps) on 16 vCPUs (AMD EPYC), summing to 11 min.", "r²SCAN relaxation in a fixed cell, 2 runs (48 atoms, 3×3×3 k-mesh, spin-polarised): 17 min (9 steps) and 23 min (6 steps) on 16 vCPUs (AMD EPYC).", "r²SCAN single point, 11 runs (spin-polarised): from 23 s (12 atoms, 768 k-points) to 5.8 min (48 atoms, 192 k-points) on 16 vCPUs (AMD EPYC), summing to 18 min.", "r²SCAN single point (12 atoms, 108 k-points, spin-polarised): 19 s on 4 vCPUs (AMD EPYC).", "Together these used 18 vCPU-hours.", "Its runs, timed or not, include those on the perfect crystal."]}}